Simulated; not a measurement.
{"formula": "Pd2Au", "space_group": "I4/mmm", "property": "electric field gradients and quadrupole couplings", "method": {"name": "r²SCAN", "program": "our DFT code", "known_error": "These runs use's own PAW data, which differ from the ground state's."}, "notes": ["The gradients are for atoms at rest. Vzz is the tensor's principal value of largest size. A coupling is the size of eQVzz/h, for the isotope's tabulated quadrupole moment Q (Stone, IAEA, INDC(NDS)-0833, 2021).", "Spin–orbit coupling is left out, which can move the gradients at and beside Au. In our tests it moved some heavy elements' by next to nothing, and Bi's in Bi₂Se₃ by over half."], "caution": "Some of these results are doubtful; see the notes after them.", "structure": {"cell": {"a": 2.806, "c": 12.017}, "sites": [["Pd", "4e", 0, 0, 0.3302], ["Au", "2a", 0, 0, 0]], "relaxed_in": "r²SCAN", "starting_structure": "a calculated one from the Alexandria database"}, "values": {"sites": {"Pd": {"Vzz_1e21_V_per_m2": -2.45, "asymmetry": 0.0, "isotope": "105Pd", "quadrupole_coupling_size_MHz": 39.1, "highest_NQR_line_MHz": 11.7}, "Au": {"Vzz_1e21_V_per_m2": 0.86, "asymmetry": 0.0, "Vzz_axis": "along c", "isotope": "197Au", "quadrupole_coupling_size_MHz": 11.3, "highest_NQR_line_MHz": 5.67}}}, "ground_state": {"method": "r²SCAN", "program": "our DFT code", "energy_above_hull_meV_per_atom": 23, "magnetic_order": "none"}, "notes_on_the_results": {"notes": ["At Au, a coarser mesh of k-points changes the gradient by 6%.", "By Löwdin's projections in our DFT code, Au's d orbitals hold 9.73 electrons, and dxy + dx²−y² − (dxz + dyz)/2 − dz² is 0.00, with z along the axis of Vzz. These counts move charge from anions to cations, so they compare only between sites with like neighbours, and to about 0.03 electron. A positive imbalance makes Vzz more positive, but uneven p orbitals, which aren't counted, often outweigh it.", "The gradient at Pd is what is left of large parts that cancel. In our repeats of gradients over 0.3 × 10²¹ V/m² that passed our other checks, our DFT code's and VASP's sizes differed by over a quarter at 3 of 36 sites of Pd.", "The gradient at Au is less sure than the known error says. Those of linear gold(I) were 11 to 38% too small, and those of square-planar gold(III) up to 1.9 mm/s off, most of all where the measured one is near zero.", "At Pd, a coarser mesh of k-points may change the gradient by up to a quarter, or by 0.04 × 10²¹ V/m² where it is small.", "The remaining notes are on the crystal's structure and ground state.", "Another structure of this formula, one from Alexandria in space group Immm, lies 10 meV per atom below the crystal."]}, "run_times": {"this_property": ["Our DFT code, r²SCAN single point with electric field gradients (3 atoms, 21,600 k-points): 62 s on 4 vCPUs (Intel Xeon).", "Our DFT code, r²SCAN single point with electric field gradients on a coarser k-mesh as a check (3 atoms, 8,575 k-points): 18 s on 4 vCPUs (Intel Xeon).", "Our DFT code, r²SCAN single point (3 atoms, 4,608 k-points): 15 s on 4 vCPUs (AMD EPYC).", "Together these used 6.3 vCPU-minutes."]}}